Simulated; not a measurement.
{"property": "migration barrier of a dopant or an impurity", "host": "AlAs", "host_structure": "zinc-blende", "guest": "K", "defect": "interstitial K", "charge": 1, "unpaired_electrons": 0, "choice_of_charge": "Only this charge was tried. It needn't be the stable one at a given Fermi level.", "definition": "The highest point of the lowest path that was found on which the guest can travel without end in at least one direction, counted from the defect's lowest form (a form is a relaxed local minimum), at a fixed charge and spin. As for diffusion in equilibrium, the path needn't pass through that form, though a guest that starts there has to get out of it first. The guest may take a host atom's site while that atom stays beside it (within 3.3 Å for the lowest form, unless the path has a lower one, and about 4.7 Å on the way, or 0.3 Å more in the larger cell). It leaves out the energy to form the defect, and any trapping at others.", "method": "Plane-wave PAW DFT in our DFT code, on the host's r²SCAN lattice, with the supercell fixed and all atoms free. Forms were relaxed from many starts and joined by climbing-image elastic bands, in r²SCAN at 420 eV, in 64 sites with 2×2×2 k-points. The search then went on from its low forms and hops in 216 sites with one mean-value k-point. In all it took 41 relaxations and 15 bands in r²SCAN. r²SCAN's barrier is from single points on the deciding structures, at 520 eV with 2×2×2 k-points. HSE06's adds to each of those the change from r²SCAN to HSE06 in the 64-site cell, where both relaxed the forms and the bands. HSE06 had no search of its own. The barrier has no spin polarisation. Single points at 420 eV, with the searches' k-points, then tested the lowest form and the highest saddle against r²SCAN's triplet and, if that lay under 2.5 eV above, against a start with opposite spins. Warnings about magnetism can come from those. A charged cell has a uniform background, and no correction, which would nearly cancel in a barrier. There is no zero-point, thermal, spin–orbit or added dispersion term.", "known_errors": "Against measured barriers of interstitials, r²SCAN missed 13 in covalent semiconductors, mostly silicon, by 0.11 eV on average (at worst 0.75 too low); 5 of H, Li and He in TiO₂, SnO₂ and In₂O₃ by 0.42 eV on average (at worst 1.15 too low); and 10 loosely measured ones, most in nitrides, by 0.43 eV on average (at worst 1.15 too low). HSE06 did about as well. None was of a halogen or in HfO₂, ZrO₂ or Al₂O₃, and a measured barrier can include trapping or be along a harder direction. The search can miss a lower form or path. A second one, with other random starts and twice the effort, moved 3 of 97 barriers by over 0.1 eV. VASP, on the same structures, came within 0.02 eV of 18 r²SCAN barriers of closed-shell defects in hosts with a gap, on average, and 0.11 at worst.", "migration_barrier_eV": {"r2SCAN": 1.23, "HSE06": 1.16}, "r2SCAN_barrier_is_for_travel": "in all three dimensions", "directions": {"about": "These are r²SCAN's as relaxed, and those by extent count from form A. Directions and planes are in the conventional cell, and stand for their equivalents, which together may span more dimensions than one path does. All but the lowest had a lighter search, and so are upper bounds.", "r2SCAN_barriers_by_extent_of_travel_eV": {"in all three dimensions": 1.22}}, "path": {"about": "Structures and energies here are r²SCAN's as relaxed, before the final single points, and energies count from form A. A letter stands for all of a form's copies by symmetry, and a hop may be taken either way. Up to five of the lowest forms are listed, with those on the path. Other atoms than those named may lie well off their sites.", "forms": {"A": {"r2SCAN_energy_eV": 0.0, "is": "K between the sites. Nearest to the guest are 4 Al at 2.73 Å and 6 As at 2.91 to 2.92 Å."}, "B": {"r2SCAN_energy_eV": 0.54, "is": "K between the sites. Nearest to the guest are 4 As at 2.67 Å and 6 Al at 2.99 Å."}}, "hops": [{"hop": 1, "between": ["A", "A"], "largest_moves": "K by 4.0 Å", "r2SCAN_energies_along_it_eV": [0.0, 0.76, 1.2, 1.22, 1.2, 0.77, 0.0], "is_the_highest": true}], "a_sequence_of_hops_that_repeats": [1], "at_the_highest_saddle": "Nearest to the guest are 1 As at 2.78 Å, 1 Al at 2.82 Å, 3 As at 3.09 to 3.21 Å and 1 Al at 3.33 Å."}, "r2SCAN_as_relaxed_by_sites_in_the_supercell_eV": {"64": 1.38, "216": 1.22, "64, for the larger cell's form and saddle": 1.38}, "structures": {"about": "The cells are the host's r²SCAN ones. The atoms are those within 4.5 Å of the guest, in Å from it, as r²SCAN relaxed them. The saddle needn't lie beside the lowest form.", "space_group": "F-43m (216)", "conventional_cell_ang": [[5.678, 0.0, 0.0], [0.0, 5.678, 0.0], [0.0, 0.0, 5.678]], "supercell_ang": [[0.0, 0.0, 17.034], [17.034, 0.0, 0.0], [0.0, 17.034, 0.0]], "lowest_form": ["K 0.00 0.00 0.00", "Al -1.57 -1.58 -1.57", "Al -1.58 1.57 1.57", "Al 1.57 1.58 -1.58", "Al 1.58 -1.56 1.58", "As 0.01 -2.91 0.01", "As 0.00 2.92 0.00", "As 0.00 0.00 -2.92", "As -2.92 0.00 0.00", "As 2.92 0.00 0.00", "As 0.00 0.00 2.92"], "highest_saddle": ["K 0.00 0.00 0.00", "As 1.52 1.53 -1.75", "Al -1.70 -1.69 1.49", "As 0.69 -2.23 2.02", "As -2.24 0.69 2.02", "As -2.18 -2.18 -0.91", "Al 2.34 2.35 0.37", "Al 2.31 -0.60 -2.54", "Al -0.61 2.32 -2.54", "Al 2.14 -0.66 3.32", "Al -0.66 2.14 3.32", "As 3.54 0.75 1.84", "As 0.75 3.55 1.84", "Al 2.14 -3.53 0.44", "Al -3.53 2.14 0.44", "As 3.54 -2.06 -0.97", "As -2.07 3.55 -0.97", "Al -0.65 -3.52 -2.36", "Al -3.52 -0.65 -2.36", "As 0.75 -2.06 -3.77", "As -2.07 0.76 -3.77"]}, "warnings_in_any_run_including_those_set_aside": {"cutoff_below_recommended": "The cutoff of 420 eV is below the recommended 500 eV.", "neb_end_point": "The last end point is at least 0.561 eV higher than another geometry on the same side of the energy maximum, so the barrier from this end point is underestimated.", "lost_moment": "An atom or the cell lost its initial magnetic moment."}, "run_times": ["a first look at one charge, with several r²SCAN relaxations side by side, in our DFT code (65 atoms): 337 s on 16 vCPUs (AMD EPYC).", "a stretch of the search, which is many r²SCAN relaxations and elastic bands, in our DFT code, 2 runs (65 to 217 atoms): 2,514 to 3,458 s each on 16 vCPUs (AMD EPYC).", "r²SCAN single point, in our DFT code, 2 runs (65 atoms): 48 to 57 s each on 16 vCPUs (AMD EPYC).", "r²SCAN single point, at the higher cutoff and on the finer mesh, in our DFT code, 2 runs (217 atoms): 303 to 359 s each on 16 vCPUs (AMD EPYC).", "relaxations in r²SCAN and then in HSE06, in our DFT code (65 atoms): 158 s on 16 vCPUs (AMD EPYC).", "elastic bands in r²SCAN and then in HSE06, with their ends' relaxations, in our DFT code (65 atoms): 1,171 s on 16 vCPUs (AMD EPYC).", "HSE06 single point, in our DFT code (65 atoms): 154 s on 16 vCPUs (AMD EPYC).", "r²SCAN single points that test a closed shell against spin-polarised states, in our DFT code (217 atoms): 782 s on 16 vCPUs (AMD EPYC).", "r²SCAN and HSE06 single points that test a closed shell against spin-polarised states, in our DFT code, 2 runs (65 atoms): 946 to 960 s each on 16 vCPUs (AMD EPYC)."]}